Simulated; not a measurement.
{"formula": "YZr2Ni", "space_group": "P4mm", "property": "Bader charges", "method": {"name": "r²SCAN, with Bader's analysis of the density", "program": "our DFT code", "known_error": "In our tests on over 100 crystals, our DFT code's and VASP's mean charges of an element differed by 0.01 e in the median, and by about 0.3 e at most, in perchlorates, where our DFT code's match a calculation with all the electrons."}, "notes": ["Sites are numbered by element in the order of the structure's list, and are given only where an element's atoms differ by 0.05 e or more.", "A Bader charge is not an oxidation state: in a salt it's usually smaller, and in an alloy it also counts how the atoms share the space.", "Our own script averages the atoms' charges, and gives any maximum of the density on a bond between two like atoms of a non-metal or metalloid to those atoms.", "Electrons between the atoms, as in an electride, count as an atom's unless the density has a maximum there."], "values": {"mean_charges_e": {"Y": 1.2, "Zr": 0.21, "Ni": -1.61}, "charges_of_unlike_sites_e": {"Zr1": 0.85, "Zr2": -0.44}, "mean_basin_volumes_Å3": {"Y": 19.2, "Zr": 23.2, "Ni": 21.6}}, "structure": {"cell": {"a": 3.249, "c": 8.26}, "sites": [["Y", "1a", 0, 0, 0], ["Zr", "1a", 0, 0, 0.4042], ["Zr", "1b", 0.5, 0.5, 0.6606], ["Ni", "1b", 0.5, 0.5, 0.2348]], "relaxed_in": "r²SCAN", "starting_structure": "a calculated one from the Alexandria database"}, "ground_state": {"method": "r²SCAN", "program": "our DFT code", "energy_above_hull_meV_per_atom": 94, "magnetic_order": "none"}, "run_times": {"this_property": ["Our DFT code, r²SCAN single point with Bader charges (4 atoms, 2,400 k-points): 36 s on 4 vCPUs (AMD EPYC)."]}}